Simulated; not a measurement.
{"formula": "Zn3AsP", "space_group": "P2_1/m", "property": "refractive index and optical absorption", "method": {"name": "r²SCAN by independent particles, moved to HSE06's gap, without excitons, local fields, phonons or spin–orbit coupling", "program": "dft", "known_error": "In our tests on 54 crystals with direct gaps over 1.2 eV, it missed the refractive index measured below the gap by 3% on average, while Abbe numbers were about a quarter too high, and absorption near the edge was often only half the measured."}, "notes": ["Coordinates of k are in the reciprocal axes of the conventional cell."], "caution": "Some of these results are doubtful; see the notes after them.", "values": {"refractive_index_at_long_wavelengths": 3.71, "electronic_permittivity": 13.7, "refractive_index_at_589_nm": 4.14, "refractive_index_at_589_nm_by_polarisation": {"at 16° from c": 3.73, "at 18° from a": 4.11, "along b": 4.54}, "birefringence_at_long_wavelengths": 0.372, "birefringence_at_589_nm": 0.812, "abbe_number": null, "onset_of_direct_absorption_at_1_per_μm_eV": 0.47, "onset_above_band_gap_eV": 0.08, "onset_of_direct_absorption_at_10_per_μm_eV": 1.81, "direct_absorption_at_589_nm_per_μm": 19, "efficiency_of_an_ideal_solar_cell_0.5_μm_thick_by_direct_absorption_percent": 7.8}, "structure": {"cell": {"a": 5.61, "b": 4.101, "c": 8.419, "beta": 91.51}, "sites": [["Zn", "2e", 0.0048, 0.25, 0.3447], ["Zn", "2e", 0.4878, 0.25, 0.3478], ["Zn", "2e", 0.8139, 0.25, 0.006], ["As", "2e", 0.2522, 0.25, 0.606], ["P", "2e", 0.2457, 0.25, 0.1109]], "relaxed_in": "r²SCAN", "starting_structure": "a calculated one from the Alexandria database"}, "ground_state": {"method": "r²SCAN", "program": "dft", "energy_above_hull_meV_per_atom": 86, "magnetic_order": "none"}, "notes_on_the_results": {"notes": ["Every transition is moved up by 0.28 eV, which makes the least direct gap 0.44 eV, as in HSE06. The band gap in HSE06 is 0.39 eV, and without phonons nothing is absorbed between the two.", "The transition across r²SCAN's least direct gap, at a point near k = (0.05, 0, −0.11), is weak: its Kane energy 2|p|²/m is 0.58 eV, as a mean over polarisations. The first transition at that point whose mean Kane energy is 1 eV or more lies 0.75 eV higher.", "Some polarisation reaches 1 per μm at 0.44 eV, and at 0.88 eV all of them do, a spread of 0.45 eV. The first polarisation lies nearly perpendicular to the bc plane and the last nearly perpendicular to the ab plane, 78° apart. In between, the strongest absorption falls back to 1.2 per μm, at 0.82 eV.", "Up to 7 eV, the mean ε₂, smoothed by 0.1 eV, has peaks of 1.3 at 0.6 eV and 23 at 3.8 eV.", "Light of 589 nm lies above the direct gap, so the index there is the real part of a complex one, which we haven't tested and which can change fast with the wavelength. The mean index doesn't rise from 656 nm to 486, where it is 4.30 and 4.18, so it has no Abbe number.", "Sunlight (AM1.5G) offers 67.1 mA/cm² above the band gap of 0.39 eV, of which a film 500 nm thick on a mirror, with no reflection at its front, absorbs 58.3. With only the radiative loss of a perfect absorber with that gap, a film's efficiency would be 7.8%. That is as uncertain as the absorption near the edge.", "The shift exceeds the gap that it corrects, so the strength of the absorption near the edge is uncertain.", "The onsets share the error of HSE06's gap. In our tests on 27 semiconductors to which it gave under 1 eV, HSE06 missed the measured gap by 0.2 eV on average.", "The remaining notes are on the crystal's structure and ground state.", "In r²SCAN, a gap as narrow as this crystal's is often half the real one, or less."]}, "run_times": {"this_property": ["HSE06 single point with band energies, 5 runs (10 atoms, 80 k-points): from 18 s (bands at 3 k-points) to 27 s (bands at 15 k-points) on 16 vCPUs (AMD EPYC), summing to 2.0 min.", "r²SCAN single point with independent-particle optics (10 atoms, 180 k-points, 90-point k-mesh for the optics, 95 bands, k·p interpolation between the k-points): 46 s on 4 vCPUs (AMD EPYC).", "r²SCAN single point with independent-particle optics (10 atoms, 180 k-points, 1 k-point for the optics, 13 empty bands): 26 s on 4 vCPUs (AMD EPYC).", "Together these used 37 vCPU-minutes."]}}